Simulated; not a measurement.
{"formula": "Sn2OF2", "space_group": "C2/m", "property": "band gap", "method": {"name": "HSE06, without phonons or spin–orbit coupling, but for the values that name the coupling", "program": "dft", "known_error": "In our tests on 31 oxides and halides of Zn, Cd, Ga, In, Ge, Sn or Sb, HSE06's gap was nearly always narrower than the measured one, by 0.55 eV on average."}, "notes": ["HSE06's band edges were sought on its k-mesh, at points where the ground state's bands lie at or near their edges, and where its own levels pointed to a narrower gap. So a place that symmetry doesn't fix is usually taken from those bands, and is only rough.", "The change that spin–orbit coupling makes to the gap is from HSE06 made self-consistent with it.", "Coordinates of k are in the reciprocal axes of the conventional cell.", "The remaining notes are on the crystal's structure and ground state.", "A crystal with this formula and space group has been made, but this one began from another, predicted structure, and needn't have the same arrangement of atoms."], "caution": "The crystal's structure or ground state is in some doubt; see the notes after the results.", "structure": {"cell": {"a": 11.638, "b": 4.373, "c": 8.321, "beta": 121.82}, "sites": [["Sn", "4i", 0.0711, 0, 0.3683], ["Sn", "4i", 0.3129, 0, 0.8766], ["O", "4i", 0.1208, 0, 0.6482], ["F", "4i", 0.2352, 0, 0.0686], ["F", "4i", 0.3542, 0, 0.5553]], "relaxed_in": "r²SCAN+rVV10", "starting_structure": "a calculated one from the Alexandria database"}, "values": {"band_gap_eV": 3.12, "gap_type": "indirect", "valence_top_at": "Γ", "conduction_bottom_at": "zone-boundary point k = (0.5, 0.5, 0)", "least_direct_gap_eV": 3.37, "least_direct_gap_at": "near k = (0, 0.31, 0)", "band_gap_with_spin_orbit_eV": 3.11, "least_direct_gap_with_spin_orbit_eV": 3.35}, "ground_state": {"method": "r²SCAN+rVV10", "program": "dft", "energy_above_hull_meV_per_atom": 83, "band_gap_eV": 2.57, "band_gap_with_spin_orbit_eV": 2.56, "magnetic_order": "none"}, "notes_on_the_results": {"notes": ["The remaining notes are on the crystal's structure and ground state.", "Another structure of this formula, a measured one (COD 2106752) in space group C2/m too but with its atoms arranged differently, lies 68 meV per atom below the crystal."]}, "run_times": {"this_property": ["HSE06 single point with band energies, 2 runs (10 atoms): 8 s (24 k-points, bands at 1 k-point) and 19 s (72 k-points, bands at 5 k-points) on 16 vCPUs (AMD EPYC).", "HSE06+SOC single point with band energies (10 atoms, 24 k-points, bands at 1 k-point): 26 s on 16 vCPUs (AMD EPYC).", "Together these used 14 vCPU-minutes."]}}